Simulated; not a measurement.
{"formula": "BaPdBi", "space_group": "P6_3/mmc", "property": "relaxed structure and formation energy", "method": {"name": "r²SCAN+rVV10", "program": "dft"}, "notes": ["A learned potential took the relaxation's first steps, and DFT finished it. No distortion of lower symmetry was looked for, except any that an order of spins or orbitals brings, so the crystal may be unstable against one.", "The hull is built from a list of measured and predicted phases of these elements, in the same method. Most of those were relaxed by a learned potential and then loosely by DFT, which in a few left the potential's cell as it was.", "In our tests the cohesive energies of 22 transition metals missed by 0.4 eV per atom on average, and a compound carries its elements' errors in proportion.", "Without spin–orbit coupling, which lowers free atoms of Tl, Pb, Bi and Po, the cohesive energy is too high.", "The states at the Fermi level are averaged over about 0.1 eV.", "A label such as Ba1 counts that element's sites, in the structure's order.", "The formation energy is relative to bcc Ba, fcc Pd (ferromagnetic in r²SCAN+rVV10, unlike the real metal; the moments lower that metal by about 10 meV per Pd atom) and rhombohedral Bi."], "caution": "Some of these results are doubtful; see the notes after them.", "structure": {"cell": {"a": 4.708, "c": 19.466}, "sites": [["Ba", "2a", 0, 0, 0], ["Ba", "2b", 0, 0, 0.25], ["Pd", "4f", "1/3", "2/3", 0.1245], ["Bi", "4f", "1/3", "2/3", 0.6259]], "relaxed_in": "r²SCAN+rVV10", "before_relaxation": {"source": "a calculated one from the Alexandria database", "space_group": "P6_3/mmc", "cell": {"a": 4.764, "c": 19.889}, "sites": [["Ba", "2a", 0, 0, 0], ["Ba", "2b", 0, 0, 0.25], ["Pd", "4f", "1/3", "2/3", 0.1241], ["Bi", "4f", "1/3", "2/3", 0.626]]}}, "values": {"formation_energy_eV_per_atom": -0.843, "energy_above_hull_meV_per_atom": 0, "cohesive_energy_eV_per_atom": 3.92, "band_gap_eV": 0.0, "states_at_fermi_level_per_eV_per_atom": 0.78, "unenhanced_sommerfeld_coefficient_mJ_per_K2_per_mol_of_atoms": 1.84, "density_g_per_cm3": 8.05, "volume_Å3_per_atom": 31.14, "magnetic_order": "none", "formation_energy_with_spin_orbit_eV_per_atom": -0.836, "band_gap_with_spin_orbit_eV": 0.0, "states_at_fermi_level_with_spin_orbit_per_eV_per_atom": 0.92, "dimensions_of_bonding": 3, "is_polar": false, "nearest_neighbours_Å": {"Pd–Bi": 2.72, "Ba–Bi": 3.64, "Ba–Pd": 3.64}, "neighbours": {"Ba1": "6 Pd at 3.64 Å and 6 Bi at 3.66 Å", "Ba2": "6 Bi at 3.64 Å and 6 Pd at 3.66 Å", "Pd": "3 Bi at 2.72 Å and 6 Ba (3 at 3.64 and 3 at 3.66 Å)", "Bi": "3 Pd at 2.72 Å and 6 Ba (3 at 3.64 and 3 at 3.66 Å)"}, "lowest_mixture_of_other_formulas": [{"formula": "BaPd2Bi2", "space_group": "P2_1/m", "share_of_atoms": 0.5, "formation_energy_eV_per_atom": -0.706, "structure_is_from": "the Materials Project"}, {"formula": "Ba5Bi4", "space_group": "Cmce", "share_of_atoms": 0.3, "formation_energy_eV_per_atom": -1.187, "structure_is_by_analogy": true}, {"formula": "BaPd2", "space_group": "Fd-3m", "share_of_atoms": 0.2, "formation_energy_eV_per_atom": -0.657, "structure_is_from": "the Materials Project"}], "energy_above_that_mixture_meV_per_atom": -2}, "notes_on_the_results": {"notes": ["The values with spin–orbit coupling rest on a further run, with no atom moved. All the others leave it out. The coupling's change in the states at the Fermi level is only rough, above all near a band's edge, since its tetrahedra aren't corrected for the bands' curvature.", "Another structure of this formula, one built by analogy with a form of BaPdAs, in space group P-6m2, lies 3 meV per atom below the crystal, which counts as a tie, and has nearly the same volume.", "No lower state came from starting with parallel or opposed spins."], "on_the_method": {"known_error": "On compounds with a large volume per atom in our tests, it missed measured formation enthalpies by 0.06 eV per atom and volumes by 1.7% on average. Its competing phases and elements may have used any of our builds. Put on one zero, their energies agreed within 0.13 meV per atom in nine of ten, but about one magnetic run in fifty ended in another state."}}, "run_times": {"relaxation_and_ground_state": ["The learned potential PET-MAD, first guess at the structure, which DFT may not use (12 atoms): 10 s on 4 vCPUs (AMD EPYC).", "r²SCAN+rVV10 single point, 7 runs (12 atoms): from 16 s (128 k-points, light settings) to 53 s (128 k-points, spin-polarised, light settings) on 4 vCPUs (Intel Xeon), summing to 4.0 min.", "r²SCAN+rVV10 single point, 4 runs: from 13 s (12 atoms, 363 k-points) to 47 s (24 atoms, 64 k-points, spin-polarised, light settings) on 16 vCPUs (Intel Xeon), summing to 1.8 min.", "r²SCAN+rVV10 relaxation, 2 runs (12 atoms, 4 steps): 15 s (128 k-points) and 18 s (363 k-points) on 16 vCPUs (Intel Xeon).", "r²SCAN+rVV10 single point with band energies (12 atoms, 162 k-points, bands at 78 k-points): 26 s on 16 vCPUs (Intel Xeon).", "r²SCAN+rVV10 single point with density of states (12 atoms, 72 k-points, 576-point k-mesh for the density of states): 13 s on 16 vCPUs (Intel Xeon).", "r²SCAN+rVV10+SOC single point with density of states (12 atoms, 72 k-points, 576-point k-mesh for the density of states): 26 s on 16 vCPUs (Intel Xeon).", "Together these used 71 vCPU-minutes."]}}